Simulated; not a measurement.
{"formula": "Ba3LaNb2O9", "space_group": "P-3m1", "property": "relaxed structure and formation energy", "method": {"name": "r²SCAN", "program": "dft", "known_error": "On oxides and halides in our tests, it missed measured formation enthalpies by 0.07 eV per atom and volumes by 1% on average. Its competing phases and elements may have used any of our builds. Put on one zero, their energies agreed within 0.13 meV per atom in nine of ten, but about one magnetic run in fifty ended in another state."}, "notes": ["A learned potential took the relaxation's first steps, and DFT finished it. No distortion of lower symmetry was looked for, except any that an order of spins or orbitals brings, so the crystal may be unstable against one.", "The hull is built from a list of measured and predicted phases of these elements, in the same method. Most of those were relaxed by a learned potential and then loosely by DFT, which in a few left the potential's cell as it was.", "In our tests the cohesive energies of 22 transition metals missed by 0.4 eV per atom on average, and a compound carries its elements' errors in proportion.", "The states at the Fermi level are averaged over about 0.1 eV.", "A label such as Ba1 counts that element's sites, in the structure's order.", "The formation energy is relative to bcc Ba, double hcp La, bcc Nb and O₂ molecules.", "Our list of phases has no other structure of this formula, so none was compared.", "Without a U, r²SCAN can turn an insulating oxide or halide with moments into a metal.", "r²SCAN can give a metal moments that are too large, or that the real one lacks, and can choose the wrong order."], "caution": "Some of these results are doubtful; see the notes after them.", "structure": {"cell": {"a": 5.983, "c": 7.55}, "sites": [["Ba", "1a", 0, 0, 0], ["Ba", "2d", "1/3", "2/3", 0.3076], ["La", "1b", 0, 0, 0.5], ["Nb", "2d", "1/3", "2/3", 0.8409], ["O", "3e", 0.5, 0, 0], ["O", "6i", 0.1772, 0.8228, 0.6954]], "relaxed_in": "r²SCAN", "before_relaxation": {"source": "a calculated one from the Alexandria database", "space_group": "P-3m1", "cell": {"a": 6.053, "c": 7.613}, "sites": [["Ba", "1a", 0, 0, 0], ["Ba", "2d", "1/3", "2/3", 0.3076], ["La", "1b", 0, 0, 0.5], ["Nb", "2d", "1/3", "2/3", 0.8396], ["O", "3e", 0.5, 0, 0], ["O", "6i", 0.1765, 0.8235, 0.693]]}}, "values": {"formation_energy_eV_per_atom": -3.202, "energy_above_hull_meV_per_atom": 34, "cohesive_energy_eV_per_atom": 6.43, "band_gap_eV": 0.0, "states_at_fermi_level_per_eV_per_atom": 0.28, "unenhanced_sommerfeld_coefficient_mJ_per_K2_per_mol_of_atoms": 0.65, "density_g_per_cm3": 6.25, "volume_Å3_per_atom": 15.6, "magnetic_order": "ferromagnetic", "kind_of_order_is_decided_in_this_method": false, "net_moment_μB_per_formula_unit": 0.34, "dimensions_of_bonding": 3, "is_polar": false, "nearest_neighbours_Å": {"Nb–O": 1.96, "La–O": 2.36, "Ba–O": 2.89}, "neighbours": {"Ba1": "12 O (6 at 2.94 and 6 at 2.99 Å) [BaO₁₂ cuboctahedron]", "Ba2": "12 O (3 at 2.89, 6 at 2.99 and 3 at 3.35 Å) [BaO₁₂ cuboctahedron]", "La": "6 O at 2.36 Å [LaO₆ octahedron, angles 85 to 95°]", "Nb": "6 O (3 at 1.96 and 3 at 2.10 Å) [NbO₆ octahedron]", "O1": "2 Nb at 2.10 Å (180° apart) and 4 Ba (2 at 2.89 and 2 at 2.99 Å)", "O2": "1 Nb at 1.96 Å, 1 La at 2.36 Å and 4 Ba (1 at 2.94, 2 at 2.99 and 1 at 3.35 Å)"}, "shortest_distances_of_other_pairs_Å": {"Ba–Nb": 3.52, "Ba–La": 3.75}, "lowest_mixture_of_other_formulas": [{"formula": "Ba2LaNbO6", "space_group": "C2/m", "share_of_atoms": 0.667, "formation_energy_eV_per_atom": -3.296, "structure_is_from": "the Materials Project"}, {"formula": "BaNbO3", "space_group": "Pm-3m", "share_of_atoms": 0.333, "formation_energy_eV_per_atom": -3.116, "structure_is_from": "the Materials Project"}], "energy_above_that_mixture_meV_per_atom": 34}, "notes_on_the_results": {"notes": ["Through its 12 O, Ba1 shares faces with 6 Ba, 2 La and 6 Nb, and corners with 12 Ba. Through its 12 O, Ba2 shares faces with 6 Ba, 3 La and 5 Nb, and corners with 12 Ba. Through its 6 O, La shares faces with 8 Ba, and corners with 6 Nb. Through its 6 O, Nb shares faces with 8 Ba, and corners with 3 La and 3 Nb (Nb–O–Nb 180°).", "The magnetic order is undecided, since the lowest states are too close to rank with confidence.", "Its Fermi level lies about 0.4 eV above a gap of about 3.2 eV, with 1 electron between them for every 15 atoms."]}, "run_times": {"relaxation_and_ground_state": ["The learned potential PET-MAD, first guess at the structure, which DFT may not use (15 atoms): 13 s on 4 vCPUs (AMD EPYC).", "r²SCAN single point, 4 runs (15 atoms): from 12 s (36 k-points, spin-polarised) to 34 s (144 k-points, spin-polarised, light settings) on 4 vCPUs (AMD EPYC), summing to 77 s.", "r²SCAN single point, 6 runs: from 9 s (15 atoms, 525 k-points) to 19 s (30 atoms, 72 k-points, spin-polarised, light settings) on 16 vCPUs (AMD EPYC), summing to 87 s.", "r²SCAN relaxation, 2 runs (15 atoms, 240 k-points): 12 s (4 steps) and 19 s (spin-polarised, 6 steps) on 16 vCPUs (AMD EPYC).", "r²SCAN single point with band energies, 2 runs (15 atoms, 525 k-points, spin-polarised): 19 s (bands at 18 k-points) and 23 s (bands at 117 k-points) on 16 vCPUs (AMD EPYC).", "Together these used 49 vCPU-minutes."]}}